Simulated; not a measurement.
{"formula": "Cr5Al", "space_group": "Cmmm", "property": "plasma frequency and Fermi velocity", "method": {"name": "r²SCAN", "program": "The DFT code and BoltzTraP2 26.3.1", "known_error": "In our tests on 28 metals, its plasma frequencies missed the measured ones by 13% in the median and were mostly too high, most of all in the magnets Fe and FeSn, at 1.7 and 2.6 times the measured."}, "notes": ["These are the figures of the magnetic order that is given, and can change much with that order.", "The remaining notes are on the crystal's structure and ground state.", "r²SCAN puts the magnetic metals Cr, Fe and Co too low in energy beside many of their compounds, so one that has been made can seem unstable, most of all where that element is among its competing phases.", "r²SCAN can give a metal moments that are too large, or that the real one lacks, and can choose the wrong order.", "r²SCAN's large moments on Cr made several metals' volumes over 5% too large in our tests."], "caution": "Some of these results are doubtful; see the notes after them.", "values": {"plasma_frequency_eV": null, "rms_fermi_velocity_1e5_m_per_s": null, "resistivity_times_mean_free_path_1e-16_ohm_m2": null, "spin_polarisation_of_current_percent": null}, "structure": {"cell": {"a": 4.22, "b": 12.638, "c": 2.994}, "sites": [["Cr", "2a", 0, 0, 0], ["Cr", "4i", 0, 0.3295, 0], ["Cr", "4j", 0, 0.1643, 0.5], ["Al", "2c", 0.5, 0, 0.5]], "relaxed_in": "r²SCAN", "starting_structure": "a calculated one from the Alexandria database"}, "ground_state": {"method": "r²SCAN", "program": "dft", "energy_above_hull_meV_per_atom": 19, "magnetic_order": "ferrimagnetic"}, "notes_on_the_results": {"notes": ["BoltzTraP2 interpolated the bands from 2926 irreducible k-points. The sums over the Fermi surface are at 300 K, without spin–orbit coupling. The plasma frequency is Drude's, unscreened. All electrons are taken to have one mean free path λ, which isn't calculated. Correlations that make electrons heavier are left out. The figures below failed a check, so they are only a guide, and aren't given as values.", "The plasma frequency is 0.44 eV along c, 0.24 along b and 0.22 along a, with a root mean square of 0.32. The root-mean-square velocity is 2.15 × 10⁵ m/s.", "The resistivity times λ is 699 × 10⁻¹⁶ Ω m² along c, 1600 along b and 2000 along a, with a harmonic mean of 1200. A product of over 999 isn't given as a value, since it is only rough, and the k-mesh's noise can make it far too low.", "The mean plasma frequency is 0.27 eV for the majority spin and 0.17 eV for the minority spin, which add in squares. In these sums the two spins have 0.00 and 0.01 states per eV and atom. With one relaxation time, the current's spin polarisation is 42%, in favour of the majority spin.", "With under 0.02 states per eV and atom at the Fermi level the sums are unsure, since the k-meshes may miss or misjudge such small pockets of carriers."]}, "run_times": {"this_property": ["r²SCAN single point with band energies, 10 runs (6 atoms, 1,080 k-points, spin-polarised): from 14 s (bands at 161 k-points) to 44 s (bands at 976 k-points) on 16 vCPUs (Intel Xeon), summing to 3.6 min.", "BoltzTraP2, band interpolation and Boltzmann transport, 4 runs (6 atoms, 9 bands): from 4 s (161 irreducible k-points) to 58 s (2,926 irreducible k-points) on 4 vCPUs, summing to 76 s.", "Together these used 63 vCPU-minutes."]}}